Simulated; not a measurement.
{"property": "adsorption energy", "adsorbate": "Ta(NtBu)(NEt2)3", "adsorbate_name": "(tert-butylimido)tris(diethylamido)tantalum", "adsorbate_formula": "C16H39N4Ta", "surface": "bare MgO(100)", "series": ["Adsorption of compounds of Ta on bare MgO(100), changing the ligands", "Adsorption of Ta(NtBu)(NEt2)3 on bare oxides, changing the oxide"], "definition": "The energy of the slab with one adsorbate, less those of the relaxed clean slab and the free adsorbate, so that a negative one means binding. It has no zero-point, thermal or spin–orbit term.", "method": "Plane-wave PAW DFT, with a dipole correction and Gaussian smearing of 0.01 eV, extrapolated to none. r²SCAN+rVV10 relaxed the slabs at a cutoff of 570 eV with the Γ point. rev-vdW-DF2, RPBE-D3, HSE06-D3 and ωB97M-V are self-consistent single points on those structures, at 510 eV (570 for ωB97M-V). D3 is the dftd3 library's, with zero damping for RPBE and Becke–Johnson damping for HSE06. The free adsorbate is in a box, at Γ, relaxed from a conformer that the learned potential OrbMol chose. The DFT code's cutoffs are the middle of a smooth edge, and its single points have its search for lower electronic states. The slab's runs have no spin, and that with the adsorbate was tested for a magnetic state.", "slab": "The slab was cut from the bulk crystal, with 3 planes, of which the lowest is held. Its back is bare and relaxed. Its pattern was then repeated in a wider cell. Its cell has 60 Mg and 60 O, and one adsorbate on one side, which is 0.57 per nm².", "search": "The learned potential PET-MAD with D3 and another learned potential proposed poses from 240 starts and 48 further moves. DFT took a few steps in 10 trials, and went on to relax 4. The search was for the whole molecule, and didn't look for its reactions, whose products may lie much lower. Starts were put in contact, so a barrier may lie between the gas and a structure here.", "known_errors": "Against 25 measured energies of small molecules on bare MgO, TiO₂ and ZnO, r²SCAN+rVV10 passed our check. It missed them by 0.12 eV on average (20% of their mean), always binding too strongly, and changes between like cases by 0.08 eV (23%). The other methods' errors in the energies were 9% in rev-vdW-DF2, 17% in RPBE-D3, 24% in HSE06-D3 and 19% in ωB97M-V. None of those adsorbates had Ta, so this case counts as unchecked. In 76 adsorptions of molecules on silicon and, less often, its oxide and nitride, mostly weak ones, the mean differences from our values corrected to CCSD(T) were 8% (0.05 eV) for r²SCAN+rVV10, 10% for rev-vdW-DF2, 12% for ωB97M-V, 15% for RPBE-D3 and 17% for HSE06-D3. In 70 random cases, two searches that were at least as thorough as this one differed by over 0.05 eV in five (by up to 1.2 eV, or about 50%), and in a sixth only one of them found a minimum with the molecule whole. So a lower structure is missed in a few per cent or more. In 25 cases, 1.3 to 2 times the area moved the energy by 0.02 eV on average (1%), and 0.19 at most. In 27 cases on nine crystalline faces, a slab half as thick again moved it by 0.01 eV on average (1%) and 0.08 at most, but on rutile TiO₂(110) the thickness moved it by up to 0.3 eV (12%).", "notes": ["Relaxed again without the slab, the molecule ended 0.02 eV below its first form in r²SCAN+rVV10, and the energies count from that lower one, which needn't be the lower in the other functionals."], "adsorption_energy_eV": {"r²SCAN+rVV10": -1.15, "rev-vdW-DF2": -0.88, "RPBE-D3": -1.59, "HSE06-D3": -1.72, "ωB97M-V": -1.26}, "agreement": "The 5 functionals agree on the sign. They span 0.84 eV, or 73% of r²SCAN+rVV10's value.", "log10_of_the_desorption_rate_per_s": {"about": "Only an estimate, which takes the binding energy for the barrier. Its prefactor of 1e16 per second is assumed, and could be off by two or three powers of ten. Each 0.1 eV of error in the energy is about another, and r²SCAN+rVV10 mostly binds too strongly, so the true rate is probably higher, and may lie outside the range. A reaction may come first.", "150 °C": {"r²SCAN+rVV10": 2, "range_over_the_functionals": [-4, 6]}, "300 °C": {"r²SCAN+rVV10": 6, "range_over_the_functionals": [1, 8]}}, "in_r²SCAN+rVV10": {"geometry": {"about": "A bond here is a distance within 0.4 Å of the sum of two covalent radii, or 0.3 Å with H.", "binding": "No atom of it is within bonding distance of the surface, and it has no ordinary hydrogen bond.", "pair_that_comes_nearest_to_a_bond_ang": {"adsorbate H to surface Mg": 2.46}, "height_of_its_lowest_C_over_the_outermost_Mg_and_O_ang": 2.99, "its_most_changed_bonds_free_and_adsorbed_ang": {"Ta–N": [[1.994, 1.982], [2.007, 2.018], [1.777, 1.785], [1.998, 2.006]]}, "largest_move_in_the_slab_but_for_H_ang": {"O": 0.02}, "shortest_distance_to_its_periodic_images_ang": 3.75}, "parts_of_the_energy_eV": {"straining_the_slab": 0.01, "straining_the_adsorbate": 0.1, "between_its_periodic_images_without_the_slab": -0.03, "joining_the_two_in_those_shapes": -1.23}, "rVV10's_term_within_the_whole_eV": -0.84, "bader_charges_e": {"net_on_the_adsorbate's_atoms": -0.14}, "dipole_of_the_free_adsorbate_debye": 1.67, "shift_of_the_vacuum_level_on_adsorption_eV": -0.28, "other_relaxed_structures": [{"binding": "Its H is near enough to the surface's Mg for a long or partial bond.", "closest_bonds": ["adsorbate H (which had bonds to 1 C) to surface Mg (which had bonds to 5 O), 2.38 Å"], "energy_from_the_same_zero_eV": -1.14}], "structure": {"about": "In Å, from the slab's nearest atom, with z along the outward normal.", "cell_ang": [[13.266, 0.0, 0.0], [0.0, 13.266, 0.0], [0.0, 0.0, 28.0]], "adsorbate": ["Ta 0.32 3.18 4.57", "C 1.61 -0.38 3.23", "C 0.34 0.06 3.98", "C -0.90 -0.47 3.25", "C 0.37 -0.49 5.41", "N 0.30 1.49 4.00", "H 1.61 -1.46 3.05", "H 2.50 -0.12 3.81", "H 1.67 0.15 2.28", "H -0.92 -1.57 3.25", "H -0.88 -0.12 2.22", "H -1.81 -0.11 3.74", "H -0.54 -0.22 5.94", "H 1.22 -0.07 5.96", "H 0.47 -1.58 5.41", "C 4.26 2.94 3.94", "C 3.07 3.37 3.09", "N 1.99 3.98 3.87", "C 2.19 5.39 4.19", "C 2.16 6.33 3.00", "H 3.96 2.18 4.65", "H 4.69 3.78 4.49", "H 5.05 2.54 3.29", "H 2.66 2.50 2.58", "H 3.41 4.08 2.33", "H 3.14 5.52 4.74", "H 1.41 5.69 4.91", "H 3.00 6.13 2.32", "H 2.25 7.37 3.31", "H 1.22 6.21 2.45", "C -1.84 6.46 3.34", "C -1.64 5.41 4.43", "N -1.37 4.06 3.94", "C -2.43 3.50 3.11", "C -3.78 3.33 3.79", "H -1.95 7.45 3.78", "H -2.74 6.26 2.75", "H -0.99 6.48 2.65", "H -2.52 5.41 5.09", "H -0.81 5.71 5.07", "H -2.57 4.14 2.22", "H -2.08 2.53 2.74", "H -4.21 4.29 4.10", "H -4.49 2.88 3.09", "H -3.71 2.69 4.67", "C -1.87 2.43 6.91", "C -0.48 2.60 7.50", "N 0.44 3.26 6.58", "C 1.69 3.65 7.25", "C 2.56 2.47 7.69", "H -2.52 1.92 7.62", "H -1.84 1.84 6.00", "H -2.31 3.40 6.67", "H -0.10 1.61 7.80", "H -0.55 3.20 8.42", "H 2.27 4.28 6.58", "H 1.44 4.26 8.13", "H 3.49 2.84 8.14", "H 2.06 1.85 8.43", "H 2.81 1.85 6.83"], "nearest_atoms_of_the_slab": ["O 0.00 0.00 0.00", "Mg 1.99 -0.67 -0.01", "Mg 3.31 3.31 -0.01", "Mg -3.31 3.31 -0.02", "O -2.65 5.31 0.01", "Mg 1.99 5.97 -0.01", "O 3.99 5.31 0.03", "Mg -1.99 0.66 -0.03", "O 2.65 1.32 0.02", "O 0.00 6.63 0.03", "O -1.32 2.65 0.00", "Mg -0.66 -1.99 -0.02", "Mg -1.99 7.30 -0.01", "O 2.66 7.96 0.02", "Mg -0.66 4.64 -0.01", "O -2.65 -1.33 0.02", "Mg 4.65 7.30 -0.02", "Mg 0.66 1.99 -0.01", "O 1.33 3.98 0.02", "O 1.33 -2.66 0.03", "O 5.31 2.65 0.03", "O -5.30 3.98 0.03", "Mg -4.64 5.97 -0.02", "O -3.98 7.96 0.03", "O -3.98 1.33 0.03", "Mg 0.66 8.62 -0.02", "Mg 5.97 4.64 -0.02", "Mg -5.97 1.99 -0.02"]}}, "orbital_levels_from_the_vacuum_eV": {"about": "A thin slab's edges differ from a thick crystal's, and may be those of either face. An empty level within 1.2 eV of the vacuum is left out.", "r²SCAN+rVV10": {"clean_slab_over_the_whole_zone": {"highest_filled": -5.46, "lowest_empty": -1.36}, "free_adsorbate": {"highest_filled": -4.67}, "with_the_adsorbate_on_the_mesh": {"highest_filled": -4.73, "shares_of_those_on_the_adsorbate": [0.98]}}, "HSE06": {"clean_slab_over_the_whole_zone": {"highest_filled": -6.11, "lowest_empty": -1.22}, "free_adsorbate": {"highest_filled": -5.29}, "with_the_adsorbate_on_the_mesh": {"highest_filled": -5.32, "shares_of_those_on_the_adsorbate": [0.99]}}}, "runs_below": "They are those on the slab with its adsorbate, and any that ran out of memory. The references' had like inputs, and are left out with their warnings. The first steps were stopped after six on purpose, which the DFT code can call a failure.", "run_times": ["relaxations with a learned potential, and not DFT (180 atoms): 80 s on one shared H100.", "search for poses with the learned potential PET-MAD-S 1.6.0 and D3 (180 atoms): 3,152 s on 16 vCPUs (AMD EPYC).", "r²SCAN+rVV10 first steps from several poses in the DFT code, 3 runs (180 atoms): 632 to 866 s each on 8 vCPUs (AMD EPYC, Intel Xeon).", "r²SCAN+rVV10 relaxation, 4 runs (180 atoms): 67 to 511 s each on 8 vCPUs (AMD EPYC, Intel Xeon).", "run in the DFT code that needed more memory, 4 runs: 112 to 368 s each on 8 vCPUs (AMD EPYC, Intel Xeon).", "r²SCAN+rVV10 single point, 2 runs (180 atoms): 263 to 489 s each on 16 vCPUs (AMD EPYC, Intel Xeon).", "rev-vdW-DF2 and RPBE single points (180 atoms): 153 s on 8 vCPUs (Intel Xeon).", "HSE06 single point (180 atoms): 814 s on 8 vCPUs (Intel Xeon).", "ωB97M-V single point (180 atoms): 1,061 s on 16 vCPUs (AMD EPYC)."]}